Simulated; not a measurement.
{"formula": "ScIr3B4", "space_group": "P6_3/m", "property": "relaxed structure and formation energy", "method": {"name": "r²SCAN", "program": "our DFT code", "known_error": "On alloys and other crystals with few anions or none in our tests, it missed measured formation enthalpies by 0.05 eV per atom and volumes by 1.5% on average. Its competing phases and elements may have used one too. Put on one zero, their energies agreed within 0.13 meV per atom in nine of ten, but about one magnetic run in fifty ended in another state."}, "notes": ["A learned potential took the relaxation's first steps, and DFT finished it. No distortion of lower symmetry was looked for, except any that an order of spins or orbitals brings, so the crystal may be unstable against one.", "The values with spin–orbit coupling rest on a further run, with no atom moved. All the others leave it out. In our tests on six compounds, our DFT code and VASP differed by 0.01 eV per atom on average in the coupling's effect on the formation energy.", "The hull is built from a list of measured and predicted phases of these elements, in the same method. Most of those were relaxed by a learned potential and then loosely by DFT, which in a few left the potential's cell as it was.", "In our tests the cohesive energies of 22 transition metals missed by 0.4 eV per atom on average, and a compound carries its elements' errors in proportion.", "The states at the Fermi level are averaged over about 0.1 eV.", "A label such as B1 counts that element's sites, in the structure's order.", "The formation energy is relative to hcp Sc (ferromagnetic in r²SCAN, unlike the real metal; the moments lower it by about 40 meV per atom), fcc Ir and α-rhombohedral B.", "Our list of phases has no other structure of this formula, so none was compared."], "values": {"formation_energy_eV_per_atom": -0.63, "energy_above_hull_meV_per_atom": 0, "cohesive_energy_eV_per_atom": 6.9, "band_gap_eV": 0.0, "states_at_fermi_level_per_eV_per_atom": 0.11, "unenhanced_sommerfeld_coefficient_mJ_per_K2_per_mol_of_atoms": 0.26, "density_g_per_cm3": 12.84, "volume_Å3_per_atom": 10.75, "magnetic_order": "none", "formation_energy_with_spin_orbit_eV_per_atom": -0.617, "band_gap_with_spin_orbit_eV": 0.0, "states_at_fermi_level_with_spin_orbit_per_eV_per_atom": 0.1, "dimensions_of_bonding": 3, "is_polar": false, "nearest_neighbours_Å": {"B–B": 1.73, "Ir–B": 2.15, "Sc–B": 2.58}, "neighbours": {"Sc": "9 B (3 at 2.58 and 6 at 2.60 Å) and 9 Ir (6 at 2.89 and 3 at 3.12 Å)", "Ir": "6 B (2 at 2.15, 2 at 2.18 and 2 at 2.42 Å), 4 Ir at 2.85 Å and 3 Sc (2 at 2.89 and 1 at 3.12 Å)", "B1": "2 B at 1.73 Å (180° apart) and 6 Ir at 2.42 Å", "B2": "4 Ir (2 at 2.15 and 2 at 2.18 Å), 2 B at 2.16 Å and 3 Sc (1 at 2.58 and 2 at 2.60 Å)"}, "shortest_distances_of_other_pairs_Å": {"Sc–Sc": 3.46}, "lowest_mixture_of_other_formulas": [{"formula": "IrB", "space_group": "Cmcm", "share_of_atoms": 0.411, "formation_energy_eV_per_atom": -0.26, "structure_is_by_analogy": true}, {"formula": "Sc2IrB6", "space_group": "Pbam", "share_of_atoms": 0.321, "formation_energy_eV_per_atom": -0.792, "structure_is_from": "the Materials Project"}, {"formula": "Sc2Ir5B3", "space_group": "P4/mbm", "share_of_atoms": 0.268, "formation_energy_eV_per_atom": -0.839, "structure_is_from": "our own calculations"}], "energy_above_that_mixture_meV_per_atom": -44}, "measured": ["Measured at an unlisted temperature: a = 7.576 Å and c = 3.442 Å (Rogl and Nowotny, Journal of the Less Common Metals, 1979; COD 1511750). The relaxed volume is 0.5% larger. In the measured cell, the relaxed fractional coordinates put every atom within 0.06 Å of its measured place.", "Measured: volume 10.69 Å³/atom (diffraction)."], "structure": {"cell": {"a": 7.58, "c": 3.457}, "sites": [["Sc", "2c", "1/3", "2/3", 0.25], ["Ir", "6h", 0.3295, 0.0766, 0.25], ["B", "2b", 0, 0, 0], ["B", "6h", 0.4516, 0.4014, 0.25]], "relaxed_in": "r²SCAN", "before_relaxation": {"source": "a measured one from the Crystallography Open Database", "space_group": "P6_3/m", "cell": {"a": 7.576, "c": 3.442}, "sites": [["Sc", "2c", "1/3", "2/3", 0.25], ["Ir", "6h", 0.3273, 0.0753, 0.25], ["B", "2b", 0, 0, 0], ["B", "6h", 0.46, 0.406, 0.25]]}}, "notes_on_the_results": {"notes": ["The relaxed crystal is itself among the listed phases, one from the Materials Project, and the Materials Project or the COD lists a sample in its space group.", "No lower state came from starting with parallel spins.", "Its electrons could fill whole bands, but these overlap the next by at least 0.73 eV."]}, "run_times": {"relaxation_and_ground_state": ["Our DFT code, r²SCAN single point, 2 runs (16 atoms): 10 s (250 k-points, light settings) and 12 s (63 k-points, spin-polarised) on 4 vCPUs (AMD EPYC).", "Our DFT code, r²SCAN single point, 3 runs (16 atoms): from 5 s (250 k-points, spin-polarised, light settings) to 9 s (686 k-points) on 16 vCPUs (AMD EPYC), summing to 23 s.", "Our DFT code, r²SCAN relaxation (16 atoms, 275 k-points, 6 steps): 8 s on 16 vCPUs (AMD EPYC).", "Our DFT code, r²SCAN single point with band energies (16 atoms, 297 k-points, bands at 166 k-points): 8 s on 16 vCPUs (AMD EPYC).", "Our DFT code, r²SCAN single point with density of states (16 atoms, 144 k-points, 1,152-point k-mesh for the density of states): 6 s on 16 vCPUs (AMD EPYC).", "Our DFT code, r²SCAN+SOC single point with density of states (16 atoms, 144 k-points, 1,152-point k-mesh for the density of states): 24 s on 16 vCPUs (AMD EPYC).", "Together these used 20 vCPU-minutes."]}}